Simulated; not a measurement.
{"formula": "K3Mo10O30", "space_group": "C2/m", "property": "relaxed structure and ground state", "method": {"name": "RPBE", "program": "dft", "in_general": "The crystal is relaxed with density functional theory in a plane-wave PAW code, using RPBE, a GGA functional, with spin. DFT starts from a learned potential's guess (PET-MAD or PET-OMat) where that lies near the starting structure, and from the starting structure too where the guess goes far. A few collinear magnetic orders are tried wherever a moment survives, and the relaxation keeps the starting symmetry unless such an order lowers it. All this is at 0 K, for perfectly ordered crystals, without zero-point energy, spin–orbit coupling, a Hubbard U or long-range dispersion forces."}, "structure": {"cell": {"a": 20.208, "b": 7.597, "c": 10.716, "beta": 122.37}, "sites": [["K", "2a", 0, 0, 0], ["K", "4i", 0.3104, 0, 0.7657], ["Mo", "4i", 0.2848, 0, 0.3398], ["Mo", "8j", 0.0707, 0.2449, 0.4487], ["Mo", "8j", 0.1409, 0.2512, 0.8475], ["O", "4e", 0.25, 0.25, 0], ["O", "4i", 0.074, 0, 0.4837], ["O", "4i", 0.1451, 0, 0.8295], ["O", "4i", 0.1935, 0, 0.1806], ["O", "4i", 0.2662, 0, 0.479], ["O", "4i", 0.3454, 0, 0.1891], ["O", "4i", 0.4219, 0, 0.5191], ["O", "8j", 0.0402, 0.2518, 0.6504], ["O", "8j", 0.1, 0.275, 0.9499], ["O", "8j", 0.086, 0.2415, 0.307], ["O", "8j", 0.1766, 0.2612, 0.6471]], "relaxed_in": "RPBE", "starting_structure": "a measured one from the Crystallography Open Database", "before_relaxation": {"space_group": "C2/m", "cell": {"a": 18.255, "b": 7.564, "c": 9.894, "beta": 117.6}, "sites": [["K", "2a", 0, 0, 0], ["K", "4i", 0.3118, 0, 0.7803], ["Mo", "4i", 0.2741, 0, 0.3264], ["Mo", "8j", 0.0795, 0.2446, 0.4572], ["Mo", "8j", 0.1385, 0.2501, 0.8463], ["O", "4e", 0.25, 0.25, 0], ["O", "4i", 0.0801, 0, 0.4891], ["O", "4i", 0.1412, 0, 0.8305], ["O", "4i", 0.1809, 0, 0.1633], ["O", "4i", 0.2502, 0, 0.474], ["O", "4i", 0.3437, 0, 0.187], ["O", "4i", 0.4109, 0, 0.5067], ["O", "8j", 0.0379, 0.254, 0.6459], ["O", "8j", 0.0884, 0.2821, 0.9508], ["O", "8j", 0.1014, 0.2444, 0.3085], ["O", "8j", 0.1853, 0.2578, 0.661]]}}, "values": {"volume_Å3_per_atom": 16.16, "density_g_per_cm3": 3.72, "formation_energy_eV_per_atom": -1.9, "band_gap_eV": 0.0, "magnetic_order": "none"}, "measured": ["Measured at an unlisted temperature: a = 18.255 Å, b = 7.564 Å, c = 9.894 Å and β = 117.60° (Zeitschrift für Kristallographie 149, 127, 1979; COD 8103530). The relaxed volume is 14.8% larger. In the measured cell, the relaxed fractional coordinates put every atom within 0.28 Å of its measured place. One K atom's nearest neighbours in the measured crystal include O at 2.93 Å, and in the relaxed one those two lie 3.31 Å apart."], "notes_on_the_results": {"notes": ["Relaxed K₃Mo₁₀O₃₀: space group C2/m, 43 atoms in the primitive cell, 16.16 Å³ per atom, 3.72 g/cm³", "Neighbours: K1 has 10 O (4 at 3.15, 2 at 3.31 and 4 at 3.33 Å). K2 has 7 O (1 at 2.70 and 6 at 3.03 to 3.26 Å) [5 more O at 3.75 to 3.85 Å]. Mo1 has 6 O (2 at 1.72, 2 at 1.95 and 2 at 2.38 to 2.49 Å, the nearest two 104° apart) [MoO₆ octahedron, uneven bonds, angles 72 to 104°]. Mo2 has 6 O (5 at 1.70 to 2.06 and 1 at 2.55 Å) [MoO₆ octahedron, uneven bonds, angles 73 to 110°]. Mo3 has 6 O (1 at 1.70, 4 at 1.92 to 2.00 and 1 at 2.61 Å). O1, O2 and O3 have 2 Mo at 1.89 to 1.92 Å (159 to 180° apart). O4 has 1 Mo at 1.72 Å and 1 K at 3.31 Å. O5 has 1 Mo at 1.72 Å and 1 K at 2.70 Å. O6 and O8 have 3 Mo (2 at 1.90 to 2.00 and 1 at 2.49 to 2.55 Å, the nearest two 145° apart). O7 has 3 Mo (2 at 1.96 and 1 at 2.38 Å, the nearest two 163° apart). O9 and O10 have 1 Mo at 1.70 Å and 2 K at 3.10 to 3.33 Å. O11 has 3 Mo (1 at 1.95, 1 at 2.06 and 1 at 2.61 Å, the nearest two 107° apart) and 1 K at 3.03 Å. The shortest Mo–Mo distance is 3.21 Å.", "Formation energy: −1.900 eV per atom, from bcc K (space group Im-3m), bcc Mo (space group Im-3m) and O₂ molecules.", "Magnetism: no moments. No lower state came from starting with parallel or opposed spins.", "Band gap (RPBE): none, so it is a metal. Its Fermi level lies about 1.2 eV above a gap of about 0.7 eV, with 3 electrons between them for every 43 atoms. The density of states at the Fermi level, averaged over about 0.1 eV, is 0.10 per eV per atom."]}, "run_times": {"this_calculation": ["The learned potential PET-MAD, first guess at the structure, which DFT may not use (43 atoms): 21 s on 4 vCPUs (AMD EPYC).", "RPBE single point, 14 runs: from 7 s (43 atoms, 36 k-points, light settings) to 1.9 min (43 atoms, 36 k-points, spin-polarised, light settings) on 16 vCPUs, summing to 11 min.", "RPBE relaxation, 3 runs (43 atoms): from 59 s (72 k-points, 5 steps) to 65 s (135 k-points, 6 steps) on 16 vCPUs, summing to 3.1 min.", "RPBE single point with band energies (43 atoms, 72 k-points, bands at 105 k-points): 31 s on 16 vCPUs (AMD EPYC).", "Together these used 3.9 vCPU-hours."]}}